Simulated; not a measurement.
{"formula": "La3Ni2O7", "space_group": "Cmcm", "property": "lattice thermal conductivity", "of": {"temperature_K": 600}, "method": {"name": "the phonons' Boltzmann equation with three-phonon, four-phonon and isotope scattering but none by electrons or spins, and wave-like tunnelling between branches, on forces from r²SCAN+U", "program": "The DFT code, phono3py 4.13 and FourPhonon 1.3, with our own scripts for the force constants", "known_error": "In our tests near 300 K, some in PBEsol, crystals that were too anharmonic for this method or had imaginary modes came out at 0.3 to 4 times the measured value."}, "notes": ["The forces are those of the ferromagnetic state that was calculated, at 0 K. Heat that the spins carry is left out, and so is their scattering of phonons. That scattering would lower the lattice's part, above all where the spins are disordered. In r²SCAN+U the crystal has no gap, or one of under 0.1 eV. Heat that electrons carry, which is most of a good metal's, is left out, and so is their scattering of phonons. In our test, InAs, InSb and black phosphorus, whose calculated gaps are under 0.1 eV, came within 13% of their measured conductivities. Cu, TiC and θ-TaN came within 15% of the lattice's part in published calculations that have that scattering, but W was 4 times as high. Al was about 2 to 3.5 times as high as published even without it. TiN, HfN, TaC and NbC, which were checked for their high values, were 4 to 9 times as high as published lattice parts.", "An element's sites are numbered in the order in which the structure lists them.", "The supercells' electrons are smeared by 0.2 eV, which weakens any anomaly that comes from the Fermi surface.", "Wavevectors q are in the reciprocal axes of the conventional cell.", "The remaining notes are on the crystal's structure and ground state.", "r²SCAN+U can choose the wrong magnetic order, or give one to a crystal that really has none."], "caution": "Some of these results are doubtful; see the notes after them.", "structure": {"cell": {"a": 20.244, "b": 5.532, "c": 5.431}, "sites": [["La", "4c", 0, 0.2513, 0.25], ["La", "8g", 0.1796, 0.239, 0.25], ["Ni", "8g", 0.0973, 0.748, 0.25], ["O", "4c", 0, 0.6855, 0.25], ["O", "8e", 0.0871, 0, 0], ["O", "8e", 0.3915, 0, 0], ["O", "8g", 0.2038, 0.7969, 0.25]], "relaxed_in": "r²SCAN+U (U = 2.4 eV on Ni)", "starting_structure": "a measured one from the Crystallography Open Database"}, "values": {"conductivity_W_per_m_K": null}, "ground_state": {"method": "r²SCAN+U", "program": "dft", "energy_above_hull_meV_per_atom": 5, "magnetic_order": "ferromagnetic", "kind_of_order_is_decided_in_this_method": false}, "notes_on_the_results": {"notes": ["The conductivity isn't settled, since at 600 K the calculated widths of its phonons are on average 13.7% of their frequencies, and we trust this perturbation theory only up to 8%. The fitted force constants give no imaginary phonon.", "The solution itself came to 1.46 W/(m K), as a mean over directions. That and the figures below may be far off, and count as no values. In our tests, crystals that were too anharmonic mostly came out at 0.4 to 0.9 times their measured conductivities, but CuI at 4 times. The force constants were fitted to the forces in 58 randomly displaced supercells, without the long-range forces of Born charges, which need a gap.", "By direction, the solution came to 1.26 W/(m K) along a, 1.52 along b and 1.61 along c.", "The heat capacity is 3.12 MJ/(m³ K). In displacements as large as classical thermal motion's, the cubic forces are 25% of the harmonic ones. The strongest bonds set that figure, which says little of a loosely held atom. Over all the modes, most of which carry little heat, the phonons' widths are on average 13.7% of their frequencies. Four-phonon collisions make 26% of the scattering of those that carry the heat.", "Half of the heat is carried by phonons below 131 cm⁻¹, and nine tenths below 545, in a spectrum that reaches 613. Half is carried by free paths of over 0.81 nm, in modes that hold 3.7% of the heat capacity. Half is carried by phonons that are faster than 2.8 km/s, and half by those that live longer than 0.29 ps. These medians follow whichever modes still carry the heat, so more scattering can raise them.", "By frequency, in steps of 100 cm⁻¹ from zero, the shares of the heat are 46, 10, 10, 5, 8 and 20%. By branch, counted from the lowest at each wavevector, the first 6 carry 14, 14, 8, 3, 2 and 3%, and the other 66 together 57%.", "These are the 8 modes with the largest shares of the heat on this mesh of 294 wavevectors, each with its number of equivalent wavevectors, its frequency, speed and lifetime, and their joint share: branch 3 at q = (1/3, 0, 0), ×2, 31 cm⁻¹, 5.7 km/s, 6.8 ps, 3.6%; branch 1 at q = (0, 1/7, 0), ×2, 28 cm⁻¹, 3.1 km/s, 12 ps, 3.6%; branch 3 at q = (0, 0, 1/7), ×2, 51 cm⁻¹, 5.4 km/s, 2.5 ps, 2.4%; branch 2 at q = (0, 0, 1/7), ×2, 31 cm⁻¹, 3.4 km/s, 5.5 ps, 2.1%; branch 1 at q = (0, 0, 1/7), ×2, 25 cm⁻¹, 3.0 km/s, 6.7 ps, 1.9%; branch 2 at q = (0, 1/7, 1/7), ×4, 38 cm⁻¹, 3.1 km/s, 3.7 ps, 1.8%; branch 2 at q = (1/3, 0, 0), ×2, 18 cm⁻¹, 3.2 km/s, 10 ps, 1.7%; branch 4 at q = (1/3, 1/7, 0), ×4, 56 cm⁻¹, 4.7 km/s, 1.5 ps, 1.7%. The modes nearest Γ also stand for the longer waves that the mesh misses, so their shares, and those of the lowest frequencies, depend on the mesh. The four-phonon rates are sampled at random, so the lifetime and share of a mode that is scattered mostly that way can be far off.", "It would be 25% higher without four-phonon scattering, the same with one isotope of each element, and 1% lower by relaxation times, which treat every collision as resisting the flow. Tunnelling between modes gives 56% of it, or 0.82 W/(m K), which is left out of the shares of the heat above. Our own correction for the longest sound waves, which phono3py's mesh samples poorly, gives 4% of the conductivity. In grains of 100 nm, whose walls scatter every phonon, it is 1.43 W/(m K), or 98% as much. Of the heat in those grains, tunnelling aside, half is carried below 170 cm⁻¹ and nine tenths below 546, and the lowest three branches carry 32%. With the bulk crystal's tunnelling, the conductivity within such a grain is 1.22 W/(m K) along a, 1.49 along b and 1.57 along c. Tunnelling isn't calculated again for the mean values without four-phonon scattering, with one isotope of each element and in grains, but is held at 0.82 W/(m K).", "By the fitted force constants, the lowest optical mode at Γ is 41 cm⁻¹, moving the atoms mostly along c, with 80% of its kinetic energy on La (55% on La1 and 24% on La2) and 20% on O; and the lowest mode of the waves that double the cell, at the zone-boundary point q = (1, 0, 0), is 32 cm⁻¹, with 74% of its kinetic energy on O (26% on O1 and 22% on O4) and 26% on La (20% on La2). Under 40 cm⁻¹ the fit can be off by tens of cm⁻¹, and can hide a weak instability.", "At 600 K its phonons are strongly damped. Heat then also shifts their frequencies, which is left out, and can change the value by a third or more.", "Its harmonic spectrum, by frozen waves, leaves it unsettled whether any mode is imaginary. The lowest came out at 4i cm⁻¹ at the zone-boundary point q = (1, 0, 0).", "The remaining notes are on the crystal's structure and ground state.", "The magnetic order is undecided, since the lowest states are too close to rank with confidence.", "The ground state's Fermi level lies about 1.4 eV below a gap of about 0.6 eV, with 2 holes between them for every 24 atoms.", "The crystal comes out as a metal with its U, which suits insulators: a U favours moments, and an order of charges or orbitals that would open a gap can be missed."]}, "run_times": {"this_property": ["Drawing of randomly displaced supercells: 2 s on 4 vCPUs (AMD EPYC).", "r²SCAN+U single point, 61 runs (spin-polarised): from 2.2 min (72 atoms, 24 k-points) to 11 min (96 atoms, 30 k-points) on 16 vCPUs, summing to 5.6 h.", "r²SCAN+U single point (120 atoms, 3×3×3 k-mesh, spin-polarised): 5.0 min on 32 vCPUs (AMD EPYC).", "phono3py and FourPhonon, phonon Boltzmann transport with three-phonon scattering and randomly sampled four-phonon processes, after a fit of force constants to given forces (24 atoms, 294 three-phonon q-points): 6.1 min on 16 vCPUs (AMD EPYC).", "Together these used 94 vCPU-hours."]}}